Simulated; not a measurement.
{"formula": "ScTi2PtN", "space_group": "I4/mcm", "property": "relaxed structure and formation energy", "method": {"name": "r²SCAN", "program": "dft", "known_error": "On compounds other than oxides and halides in our tests, it missed measured formation enthalpies by 0.06 eV per atom and volumes by 1.6% on average. Its competing phases and elements may have used any of our builds. Put on one zero, their energies agreed within 0.13 meV per atom in nine of ten, but about one magnetic run in fifty ended in another state."}, "notes": ["A learned potential took the relaxation's first steps, and DFT finished it. No distortion of lower symmetry was looked for, except any that an order of spins or orbitals brings, so the crystal may be unstable against one.", "The values with spin–orbit coupling rest on a further run, with no atom moved. All the others leave it out.", "The hull is built from a list of measured and predicted phases of these elements, in the same method. Most of those were relaxed by a learned potential and then loosely by DFT, which in a few left the potential's cell as it was.", "In our tests the cohesive energies of 22 transition metals missed by 0.4 eV per atom on average, and a compound carries its elements' errors in proportion.", "The states at the Fermi level are averaged over about 0.1 eV.", "The formation energy is relative to hcp Sc (ferromagnetic in r²SCAN, unlike the real metal; the moments lower that metal by about 40 meV per Sc atom), ω-Ti (lower in r²SCAN than its usual form), fcc Pt and N₂ molecules.", "Our list of phases has no other structure of this formula, so none was compared."], "values": {"formation_energy_eV_per_atom": -1.44, "energy_above_hull_meV_per_atom": 0, "cohesive_energy_eV_per_atom": 6.21, "band_gap_eV": 0.0, "states_at_fermi_level_per_eV_per_atom": 0.29, "unenhanced_sommerfeld_coefficient_mJ_per_K2_per_mol_of_atoms": 0.69, "density_g_per_cm3": 8.05, "volume_Å3_per_atom": 14.44, "magnetic_order": "none", "formation_energy_with_spin_orbit_eV_per_atom": -1.441, "band_gap_with_spin_orbit_eV": 0.0, "states_at_fermi_level_with_spin_orbit_per_eV_per_atom": 0.29, "dimensions_of_bonding": 3, "is_polar": false, "nearest_neighbours_Å": {"Ti–N": 2.09, "Sc–N": 2.2, "Ti–Pt": 2.67}, "neighbours": {"Sc": "2 N at 2.20 Å (180° apart), 4 Pt at 2.86 Å and 8 Ti at 3.03 Å", "Ti": "2 N at 2.09 Å (152° apart), 4 Pt (2 at 2.67 and 2 at 3.35 Å), 5 Ti (4 at 2.95 and 1 at 3.04 Å) and 4 Sc at 3.03 Å", "Pt": "8 Ti (4 at 2.67 and 4 at 3.35 Å) and 4 Sc at 2.86 Å", "N": "4 Ti at 2.09 Å and 2 Sc at 2.20 Å [NTi₄Sc₂ octahedron]"}, "lowest_mixture_of_other_formulas": [{"formula": "Ti3PtN", "space_group": "R-3c", "share_of_atoms": 0.5, "formation_energy_eV_per_atom": -1.358, "structure_is_from": "Alexandria"}, {"formula": "ScTiPt", "space_group": "Pnma", "share_of_atoms": 0.3, "formation_energy_eV_per_atom": -0.973, "structure_is_from": "our own calculations"}, {"formula": "ScN", "space_group": "Fm-3m", "share_of_atoms": 0.2, "formation_energy_eV_per_atom": -2.18, "structure_is_from": "the Materials Project"}], "energy_above_that_mixture_meV_per_atom": -33}, "structure": {"cell": {"a": 5.729, "c": 8.799}, "sites": [["Sc", "4a", 0, 0, 0.25], ["Ti", "8h", 0.1878, 0.6878, 0], ["Pt", "4b", 0, 0.5, 0.25], ["N", "4c", 0, 0, 0]], "relaxed_in": "r²SCAN", "before_relaxation": {"source": "a calculated one, made by putting other elements into a structure from the Materials Project or the Crystallography Open Database and relaxing it with the learned potential PET-OMat", "space_group": "I4/mcm", "cell": {"a": 5.737, "c": 8.897}, "sites": [["Sc", "4a", 0, 0, 0.25], ["Ti", "8h", 0.1864, 0.6864, 0], ["Pt", "4b", 0, 0.5, 0.25], ["N", "4c", 0, 0, 0]]}}, "notes_on_the_results": {"notes": ["The relaxed crystal is itself among the listed phases, one from our own calculations.", "No lower state came from starting with parallel spins.", "It has no gap, as the valence and conduction bands overlap, by at least 0.60 eV.", "With spin–orbit coupling it has no gap, as the valence and conduction bands overlap by at least 0.58 eV. Without it there is none, as they overlap by at least 0.60 eV. The two overlaps come from different k-points, so a change in them needn't all be the coupling's."]}, "run_times": {"relaxation_and_ground_state": ["r²SCAN single point, 5 runs (10 atoms): from 7 s (6×6×6 k-mesh, light settings) to 13 s (6×6×6 k-mesh, spin-polarised, light settings) on 4 vCPUs (AMD EPYC), summing to 56 s.", "r²SCAN relaxation, 2 runs (10 atoms, 5 steps): 11 s (7×7×7 k-mesh) and 12 s (600 k-points) on 16 vCPUs (AMD EPYC).", "r²SCAN single point with band energies, 2 runs (10 atoms, 7×7×7 k-mesh): 6 s (bands at 153 k-points) and 13 s (bands at 466 k-points) on 16 vCPUs (AMD EPYC).", "r²SCAN single point with band energies, 2 runs (10 atoms, 7×7×7 k-mesh): 13 s (bands at 28 k-points) and 17 s (bands at 36 k-points) on 4 vCPUs (AMD EPYC).", "r²SCAN single point with density of states (10 atoms, 5×5×5 k-mesh, 10×10×10 k-mesh for the density of states): 16 s on 4 vCPUs (AMD EPYC).", "r²SCAN+SOC single point with density of states (10 atoms, 5×5×5 k-mesh, 10×10×10 k-mesh for the density of states): 17 s on 16 vCPUs (AMD EPYC).", "r²SCAN+SOC single point with band energies (10 atoms, 5×5×5 k-mesh, bands at 11 k-points): 7 s on 16 vCPUs (AMD EPYC).", "Together these used 24 vCPU-minutes."]}}